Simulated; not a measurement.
{"formula": "RhPt", "space_group": "Pmmn", "property": "Bader charges", "method": {"name": "r²SCAN, with Bader's analysis of the density", "program": "our DFT code", "known_error": "In our tests on over 100 crystals, our DFT code's and VASP's mean charges of an element differed by 0.01 e in the median, and by about 0.3 e at most, in perchlorates, where our DFT code's match a calculation with all the electrons."}, "notes": ["A Bader charge is not an oxidation state: in a salt it's usually smaller, and in an alloy it also counts how the atoms share the space.", "Our own script averages the atoms' charges, and gives any maximum of the density on a bond between two like atoms of a non-metal or metalloid to those atoms.", "Electrons between the atoms, as in an electride, count as an atom's unless the density has a maximum there.", "The values leave out spin–orbit coupling."], "caution": "The crystal's structure or ground state is in some doubt; see the notes after the results.", "structure": {"origin_choice": 2, "cell": {"a": 2.736, "b": 3.865, "c": 5.489}, "sites": [["Rh", "2a", 0.25, 0.25, 0.1195], ["Pt", "2a", 0.25, 0.25, 0.63]], "relaxed_in": "r²SCAN", "starting_structure": "a calculated one from the Alexandria database"}, "values": {"mean_charges_e": {"Rh": 0.16, "Pt": -0.16}, "mean_basin_volumes_Å3": {"Rh": 13.6, "Pt": 15.5}}, "ground_state": {"method": "r²SCAN", "program": "our DFT code", "energy_above_hull_meV_per_atom": 11, "magnetic_order": "ferromagnetic", "kind_of_order_is_decided_in_this_method": false}, "notes_on_the_results": {"notes": ["The remaining notes are on the crystal's structure and ground state.", "The crystal lies 11 meV per atom above another structure of this formula, one from Alexandria in space group I4_1/amd.", "The magnetic order is undecided, since the lowest states are too close to rank with confidence. DFT often gives a metal weak moments that the real one lacks, so this one's may not be real.", "The moments vanish in a run with spin–orbit coupling, so the magnetic order that is given may exist only without it."]}, "run_times": {"this_property": ["Our DFT code, r²SCAN single point with Bader charges (4 atoms, 3,564 k-points, spin-polarised): 80 s on 16 vCPUs (Intel Xeon)."]}}